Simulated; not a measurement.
{"material": "amorphous Nb₀.₉Si₀.₁O₂.₄₅ on monolayer MoSe₂", "family": "amorphous insulators on monolayer channels", "design": {"channel": "MoSe2", "host": "Nb", "guest": "Si", "share": 0.1, "nitrogen": 0}, "what": "one periodic stack of amorphous Nb₀.₉Si₀.₁O₂.₄₅ and monolayer MoSe₂, with two interfaces", "formula": "Mo12Nb30H8O85Se24Si3", "method": "A stack is periodic, with one perfect trigonal prismatic sheet of 12 formula units between the two faces of a film of the insulator. The film was melted and quenched alone by the learned potential PET-MAD, with every mass set to 25 u, and four hydrogens on each face, which extra anions balance (two H₂O in an oxide). Restraints kept it within 21 Å, the anions apart, and each hydrogen on an anion near its face. That potential, with D3's dispersion, laid the sheet on the film and set the stack's height. Then r²SCAN+rVV10 relaxed its atoms for up to about eight steps at Γ, and r²SCAN at one other k-point lined up the sheet and the film's middle by the potentials at their atoms. The insulator's edges are medians over 6 cells of the glass alone, which PET-MAD quenched and r²SCAN relaxed. They are from PBE0 with 1/ε∞ of exact exchange, in one snapshot of PET-MAD's zero-point and 300 K vibrations. The sheet is cut from the 2H crystal, as r²SCAN+rVV10 relaxes that. Its edges are the free sheet's in HSE06, each moved as spin–orbit coupling moves r²SCAN's. The code is our DFT code, but for the crystal, the spin–orbit shifts and the glass's ε∞, which are VASP's.", "check_against_measurements": {"summary": "This method failed its check, against 20 barriers for holes by photoemission on MoS₂ and WS₂ of one or more layers. A change of insulator was 1.31 eV off (root mean square), where 0.5 was allowed and predicting no change gives 1.28. The values were 1.0 eV off, and the worst, one each of TiO₂ and ZnO, 2.5 eV. Three changes of channel on silica were 0.95 eV off, against 0.57. Six conduction edges by internal photoemission were from 0.4 eV too low to 1.4 eV too high. These figures are from before hydrogen was tethered to the anions in the melt. The channel's gap, which the barrier for electrons subtracts, is unchecked, as are the density, the permittivity and the bonds.", "properties": {}}, "caveats": ["The barriers rest on the dipoles of the film's faces, which the potential and the assumed amount of hydrogen set, and the standard errors leave that out. The potential feels no long-range field, and nothing keeps a film unpolarised. So a stack's barriers are for the film's middle, between faces whose own can differ by 2 eV. An insulator that is grown on a sheet may meet it quite differently, and its screening of the sheet's gap isn't included.", "A stack has a gap if r²SCAN gives it over 0.3 eV at its one k-point. The others are averaged in, and the mean is unsound if they are the majority.", "By our own rule, a cell is partly crystallised if its cations' strongest Bragg peak is over half a perfect crystal's. Glassy ones have 0.15 to 0.4 of it, and some lie between.", "The hybrid's gaps of these glasses can miss those of real films by about 2 eV either way. Silica's is 9.9 eV against a measured 8.9 (Afanas'ev and Stesmans, 2000).", "The quick quench leaves defects in some films, such as molecules of water, or silicon with under four anions."], "this_stack": {"electron_barrier_ev": -0.225, "hole_barrier_ev": 3.646, "r2scan_gap_at_one_k_point_ev": 1.176}, "mean_of_all_stacks": {"electron_barrier_ev": -0.085, "hole_barrier_ev": 3.506, "percent_with_a_gap": 100.0}, "partly_crystallised": false, "strongest_bragg_peak_of_the_cations": 0.224, "closest_pair_across_without_hydrogen": {"atoms": "Se–O", "angstrom": 2.91}, "hydrogens_on_no_anion": 0, "oxygens_with_two_or_more_hydrogens": 3, "silicons_with_under_four_anions": 0, "quench_ps": 14.4, "structure_from_learned_potential": {"lattice_angstrom": [[11.46, 0.0, 0.0], [-5.73, 9.924, 0.0], [0.0, 0.0, 24.593]], "sites_fractional": [["Mo", 0.1646, 0.6587, 0.0577], ["Se", 0.8316, 0.3258, 0.9908], ["Se", 0.8313, 0.3256, 0.1252], ["Mo", 0.3314, 0.9922, 0.0589], ["Se", 0.998, 0.6594, 0.9904], ["Se", 0.9986, 0.6599, 0.1251], ["Mo", 0.165, 0.1602, 0.059], ["Se", 0.831, 0.8253, 0.9907], ["Se", 0.8321, 0.8269, 0.1252], ["Mo", 0.3311, 0.4931, 0.0586], ["Se", 0.9998, 0.1603, 0.9907], ["Se", 0.9977, 0.1594, 0.1257], ["Mo", 0.4984, 0.8257, 0.0583], ["Se", 0.1653, 0.4925, 0.9905], ["Se", 0.164, 0.4924, 0.1251], ["Mo", 0.4982, 0.3271, 0.058], ["Se", 0.1661, 0.994, 0.9917], ["Se", 0.1641, 0.9921, 0.1258], ["Mo", 0.6652, 0.6596, 0.0582], ["Se", 0.3308, 0.3269, 0.9916], ["Se", 0.3321, 0.3268, 0.1262], ["Mo", 0.8326, 0.993, 0.0575], ["Se", 0.4981, 0.6592, 0.991], ["Se", 0.4988, 0.6599, 0.1257], ["Mo", 0.6653, 0.1587, 0.0585], ["Se", 0.3321, 0.8266, 0.9909], ["Se", 0.3307, 0.8246, 0.1253], ["Mo", 0.8321, 0.4931, 0.058], ["Se", 0.4984, 0.1583, 0.992], ["Se", 0.4981, 0.1611, 0.1249], ["Mo", 0.9981, 0.8258, 0.0579], ["Se", 0.6651, 0.493, 0.9908], ["Se", 0.6654, 0.493, 0.1254], ["Mo", 0.9988, 0.3262, 0.0581], ["Se", 0.6648, 0.9924, 0.9906], ["Se", 0.667, 0.9922, 0.1247], ["O", 0.763, 0.0215, 0.5107], ["Nb", 0.6647, 0.6126, 0.7489], ["Nb", 0.0036, 0.9341, 0.523], ["O", 0.2894, 0.4952, 0.7086], ["O", 0.5526, 0.1301, 0.5207], ["O", 0.2807, 0.7815, 0.6897], ["O", 0.6716, 0.3125, 0.8155], ["O", 0.0515, 0.297, 0.6472], ["O", 0.6045, 0.902, 0.601], ["O", 0.8523, 0.8841, 0.5839], ["Nb", 0.4313, 0.854, 0.6376], ["O", 0.1901, 0.1698, 0.6579], ["Nb", 0.617, 0.9071, 0.3835], ["O", 0.5576, 0.3078, 0.4191], ["O", 0.3369, 0.1206, 0.4601], ["Nb", 0.9571, 0.4085, 0.3922], ["Nb", 0.476, 0.0093, 0.2806], ["O", 0.1955, 0.7396, 0.3993], ["O", 0.0127, 0.294, 0.8558], ["Nb", 0.528, 0.343, 0.8191], ["Nb", 0.9436, 0.9165, 0.8172], ["Nb", 0.726, 0.4581, 0.4375], ["O", 0.4518, 0.7943, 0.7972], ["O", 0.9707, 0.8388, 0.3814], ["Si", 0.324, 0.4298, 0.3718], ["O", 0.3474, 0.5694, 0.3448], ["O", 0.8508, 0.0729, 0.6575], ["Nb", 0.1361, 0.9614, 0.4074], ["O", 0.7406, 0.6728, 0.6753], ["Nb", 0.2319, 0.7105, 0.4722], ["Nb", 0.0201, 0.1308, 0.691], ["Nb", 0.7872, 0.387, 0.7489], ["O", 0.387, 0.96, 0.5984], ["O", 0.5173, 0.0099, 0.213], ["O", 0.6953, 0.8133, 0.3416], ["O", 0.9239, 0.244, 0.363], ["O", 0.326, 0.8267, 0.2895], ["O", 0.2625, 0.9975, 0.3524], ["O", 0.6185, 0.0141, 0.3188], ["Nb", 0.7731, 0.7804, 0.4038], ["O", 0.1772, 0.3615, 0.4019], ["O", 0.6051, 0.4471, 0.5013], ["O", 0.1188, 0.6714, 0.5331], ["Nb", 0.7833, 0.0071, 0.5857], ["O", 0.1038, 0.4264, 0.5599], ["Nb", 0.346, 0.6042, 0.7774], ["O", 0.5911, 0.5261, 0.8218], ["Nb", 0.2326, 0.4915, 0.6395], ["Nb", 0.2681, 0.6805, 0.3383], ["O", 0.2055, 0.5872, 0.2541], ["O", 0.1334, 0.1177, 0.3646], ["O", 0.109, 0.0281, 0.7879], ["O", 0.3943, 0.2262, 0.5526], ["O", 0.6357, 0.4318, 0.7356], ["O", 0.7105, 0.5953, 0.4006], ["O", 0.043, 0.1123, 0.5591], ["Nb", 0.8708, 0.132, 0.7969], ["Nb", 0.4396, 0.3234, 0.4735], ["O", 0.5278, 0.6446, 0.7418], ["O", 0.6774, 0.0361, 0.7941], ["Nb", 0.0082, 0.158, 0.4049], ["Nb", 0.7107, 0.1544, 0.4929], ["O", 0.1386, 0.8855, 0.479], ["O", 0.8179, 0.2082, 0.5747], ["O", 0.9993, 0.8515, 0.8766], ["O", 0.7992, 0.332, 0.6755], ["O", 0.3068, 0.3956, 0.6055], ["O", 0.9193, 0.5575, 0.7568], ["Nb", 0.9263, 0.3657, 0.6204], ["Nb", 0.3421, 0.0263, 0.5244], ["Si", 0.9589, 0.6189, 0.5395], ["O", 0.8938, 0.0302, 0.8557], ["O", 0.9562, 0.7488, 0.5666], ["O", 0.8502, 0.0017, 0.3997], ["O", 0.1975, 0.1096, 0.2489], ["O", 0.8301, 0.4556, 0.372], ["O", 0.8, 0.3263, 0.4591], ["O", 0.9368, 0.4944, 0.2451], ["O", 0.8176, 0.7499, 0.7852], ["O", 0.1529, 0.8307, 0.7708], ["O", 0.3385, 0.3432, 0.3229], ["O", 0.3232, 0.5005, 0.8319], ["O", 0.8637, 0.8275, 0.4783], ["O", 0.8948, 0.4882, 0.5793], ["O", 0.8777, 0.5823, 0.4833], ["O", 0.8679, 0.2945, 0.7777], ["O", 0.2831, 0.0089, 0.8671], ["O", 0.4583, 0.2819, 0.8894], ["O", 0.4334, 0.8033, 0.382], ["Nb", 0.9068, 0.7823, 0.6429], ["O", 0.0448, 0.2299, 0.7539], ["O", 0.991, 0.9396, 0.6792], ["O", 0.0809, 0.5234, 0.6593], ["O", 0.9898, 0.2464, 0.4693], ["O", 0.3659, 0.8837, 0.4932], ["Nb", 0.1167, 0.6872, 0.7258], ["O", 0.0716, 0.0586, 0.4595], ["O", 0.3763, 0.2134, 0.781], ["O", 0.4568, 0.1652, 0.2873], ["Nb", 0.2287, 0.2099, 0.5827], ["O", 0.4216, 0.4385, 0.4216], ["O", 0.3509, 0.671, 0.6127], ["O", 0.0053, 0.7089, 0.6697], ["O", 0.4373, 0.0106, 0.7755], ["Nb", 0.281, 0.0184, 0.7964], ["O", 0.3048, 0.5987, 0.4816], ["O", 0.8748, 0.9978, 0.7535], ["O", 0.0693, 0.5029, 0.4522], ["O", 0.6369, 0.7977, 0.44], ["O", 0.2626, 0.3199, 0.5047], ["O", 0.1711, 0.5919, 0.7736], ["O", 0.0859, 0.5278, 0.3425], ["O", 0.5424, 0.9279, 0.7019], ["O", 0.1888, 0.0091, 0.5663], ["Nb", 0.2899, 0.159, 0.3078], ["Nb", 0.1567, 0.4059, 0.4921], ["Si", 0.5286, 0.94, 0.7673], ["O", 0.6449, 0.0574, 0.4285], ["H", 0.904, 0.4953, 0.2811], ["H", 0.2421, 0.654, 0.2255], ["H", 0.8732, 0.4081, 0.2298], ["H", 0.1062, 0.5411, 0.2502], ["H", 0.052, 0.3775, 0.8352], ["H", 0.0892, 0.2861, 0.8674], ["H", 0.0911, 0.8849, 0.8888], ["H", 0.3929, 0.1864, 0.8943]]}, "structure_after_r2scan": {"lattice_angstrom": [[11.46, 0.0, 0.0], [-5.73, 9.924, 0.0], [0.0, 0.0, 24.593]], "sites_fractional": [["Mo", 0.1611, 0.6421, 0.0575], ["Se", 0.8275, 0.3084, 0.9904], ["Se", 0.8276, 0.3084, 0.1252], ["Mo", 0.3284, 0.9751, 0.0586], ["Se", 0.9945, 0.6422, 0.9899], ["Se", 0.9949, 0.6427, 0.1253], ["Mo", 0.1617, 0.1429, 0.0587], ["Se", 0.8277, 0.8083, 0.9899], ["Se", 0.8282, 0.8094, 0.1253], ["Mo", 0.3282, 0.4759, 0.0581], ["Se", 0.9966, 0.1432, 0.9902], ["Se", 0.9943, 0.1419, 0.1257], ["Mo", 0.4953, 0.8089, 0.0579], ["Se", 0.1615, 0.4754, 0.9901], ["Se", 0.1609, 0.4752, 0.1252], ["Mo", 0.4946, 0.3095, 0.0575], ["Se", 0.1625, 0.9762, 0.9915], ["Se", 0.1609, 0.9748, 0.1259], ["Mo", 0.6615, 0.6425, 0.0579], ["Se", 0.3268, 0.3092, 0.9908], ["Se", 0.3288, 0.3096, 0.126], ["Mo", 0.829, 0.9758, 0.0571], ["Se", 0.4947, 0.6421, 0.9902], ["Se", 0.4951, 0.6425, 0.1257], ["Mo", 0.6611, 0.1413, 0.0581], ["Se", 0.3285, 0.8093, 0.9904], ["Se", 0.3277, 0.8074, 0.1256], ["Mo", 0.8282, 0.4759, 0.0578], ["Se", 0.4945, 0.1409, 0.991], ["Se", 0.4949, 0.1442, 0.1252], ["Mo", 0.9943, 0.8085, 0.0578], ["Se", 0.6616, 0.476, 0.9902], ["Se", 0.6615, 0.4757, 0.1254], ["Mo", 0.9947, 0.3086, 0.0578], ["Se", 0.6615, 0.9754, 0.9899], ["Se", 0.6636, 0.9751, 0.1248], ["O", 0.7749, 0.0303, 0.5114], ["Nb", 0.6694, 0.6222, 0.7479], ["Nb", 0.0058, 0.9424, 0.5217], ["O", 0.2957, 0.505, 0.7068], ["O", 0.5541, 0.1353, 0.5234], ["O", 0.2875, 0.7823, 0.6911], ["O", 0.6804, 0.3234, 0.8137], ["O", 0.0535, 0.3042, 0.6471], ["O", 0.6061, 0.9108, 0.6001], ["O", 0.8606, 0.8938, 0.584], ["Nb", 0.4336, 0.8606, 0.6381], ["O", 0.1947, 0.179, 0.6579], ["Nb", 0.5974, 0.8959, 0.3907], ["O", 0.5576, 0.3147, 0.4175], ["O", 0.341, 0.1275, 0.4613], ["Nb", 0.9539, 0.3976, 0.3962], ["Nb", 0.4707, 0.0046, 0.283], ["O", 0.1823, 0.7404, 0.3992], ["O", 0.9967, 0.3029, 0.8562], ["Nb", 0.5371, 0.3556, 0.8196], ["Nb", 0.948, 0.9277, 0.8155], ["Nb", 0.7283, 0.462, 0.4364], ["O", 0.4509, 0.8039, 0.796], ["O", 0.9685, 0.8438, 0.3811], ["Si", 0.3274, 0.434, 0.372], ["O", 0.3469, 0.5728, 0.3451], ["O", 0.8533, 0.08, 0.6578], ["Nb", 0.1355, 0.9639, 0.4067], ["O", 0.7515, 0.679, 0.6742], ["Nb", 0.2406, 0.7166, 0.4683], ["Nb", 0.025, 0.1406, 0.6918], ["Nb", 0.788, 0.3948, 0.746], ["O", 0.3851, 0.9654, 0.5995], ["O", 0.5205, 0.9985, 0.218], ["O", 0.6773, 0.8074, 0.3457], ["O", 0.9281, 0.2442, 0.3578], ["O", 0.3182, 0.8235, 0.2942], ["O", 0.2654, 0.0027, 0.3533], ["O", 0.6029, 0.0028, 0.3274], ["Nb", 0.7715, 0.7851, 0.4036], ["O", 0.1801, 0.3616, 0.4019], ["O", 0.6091, 0.4481, 0.5015], ["O", 0.1268, 0.6817, 0.5292], ["Nb", 0.7864, 0.0126, 0.5869], ["O", 0.1022, 0.4274, 0.5582], ["Nb", 0.3509, 0.6147, 0.7761], ["O", 0.5998, 0.5392, 0.8208], ["Nb", 0.2369, 0.5017, 0.6387], ["Nb", 0.2559, 0.6732, 0.3395], ["O", 0.195, 0.5854, 0.2566], ["O", 0.131, 0.1179, 0.3619], ["O", 0.1121, 0.0363, 0.783], ["O", 0.3974, 0.2339, 0.5536], ["O", 0.638, 0.4403, 0.7343], ["O", 0.716, 0.6004, 0.3997], ["O", 0.0475, 0.1229, 0.558], ["Nb", 0.8696, 0.1399, 0.7965], ["Nb", 0.4421, 0.3294, 0.4735], ["O", 0.5347, 0.6575, 0.7399], ["O", 0.6773, 0.0438, 0.7947], ["Nb", 0.0071, 0.1578, 0.4008], ["Nb", 0.7132, 0.1586, 0.4963], ["O", 0.1378, 0.8938, 0.4792], ["O", 0.818, 0.2126, 0.5742], ["O", 0.0034, 0.8627, 0.8735], ["O", 0.799, 0.3422, 0.6714], ["O", 0.3075, 0.4038, 0.6037], ["O", 0.922, 0.5656, 0.7536], ["Nb", 0.9301, 0.3733, 0.6193], ["Nb", 0.344, 0.0321, 0.5259], ["Si", 0.9668, 0.6279, 0.5369], ["O", 0.9031, 0.044, 0.8545], ["O", 0.9607, 0.7553, 0.5649], ["O", 0.8484, 0.0011, 0.3991], ["O", 0.1991, 0.1124, 0.2489], ["O", 0.829, 0.4464, 0.3733], ["O", 0.7978, 0.3282, 0.461], ["O", 0.9306, 0.4783, 0.2481], ["O", 0.8226, 0.7608, 0.7834], ["O", 0.161, 0.8391, 0.7717], ["O", 0.3428, 0.3474, 0.3237], ["O", 0.336, 0.5131, 0.8298], ["O", 0.8663, 0.834, 0.4781], ["O", 0.9036, 0.4975, 0.5771], ["O", 0.8824, 0.588, 0.4812], ["O", 0.8698, 0.2993, 0.7698], ["O", 0.2931, 0.0295, 0.866], ["O", 0.4732, 0.2917, 0.8892], ["O", 0.412, 0.7876, 0.3955], ["Nb", 0.9158, 0.7914, 0.6421], ["O", 0.0499, 0.2377, 0.7546], ["O", 0.9921, 0.9488, 0.6788], ["O", 0.0837, 0.5298, 0.6576], ["O", 0.9839, 0.259, 0.4621], ["O", 0.3654, 0.8915, 0.493], ["Nb", 0.1214, 0.6959, 0.7278], ["O", 0.0731, 0.0663, 0.4579], ["O", 0.3836, 0.229, 0.7814], ["O", 0.4561, 0.1636, 0.2854], ["Nb", 0.2315, 0.2173, 0.5828], ["O", 0.4269, 0.4485, 0.422], ["O", 0.3563, 0.6799, 0.6111], ["O", 0.0225, 0.7271, 0.6686], ["O", 0.4401, 0.0229, 0.7729], ["Nb", 0.2862, 0.0342, 0.7959], ["O", 0.3069, 0.5979, 0.4823], ["O", 0.8738, 0.0067, 0.753], ["O", 0.0761, 0.5102, 0.4518], ["O", 0.6388, 0.7988, 0.4453], ["O", 0.2648, 0.3238, 0.5038], ["O", 0.1711, 0.5929, 0.7732], ["O", 0.0796, 0.5217, 0.3451], ["O", 0.5479, 0.9379, 0.7012], ["O", 0.1896, 0.0154, 0.5669], ["Nb", 0.2936, 0.1638, 0.3068], ["Nb", 0.1596, 0.4107, 0.4909], ["Si", 0.5293, 0.95, 0.7665], ["O", 0.639, 0.0514, 0.4343], ["H", 0.8851, 0.468, 0.2823], ["H", 0.2319, 0.6508, 0.2275], ["H", 0.8695, 0.4045, 0.2251], ["H", 0.0948, 0.534, 0.2519], ["H", 0.0562, 0.3877, 0.8381], ["H", 0.0517, 0.2832, 0.8803], ["H", 0.0775, 0.8928, 0.899], ["H", 0.4069, 0.1963, 0.895]]}, "definitions": "The barrier for holes is the channel's valence edge less the insulator's, and that for electrons is the insulator's conduction edge less the channel's. By our own rule, the glass's valence edge passes over one filled level for every 20 anions, which in oxides usually puts it 0.2 to 0.7 eV under the highest, and with nitrogen can put it further. Its conduction edge passes over up to as many empty levels that are spread over fewer than ten atoms.", "run_times": ["r²SCAN and HSE06 on the channel in our DFT code, 2 runs (3 to 12 atoms): 10 to 58 s each on 16 vCPUs (AMD EPYC).", "melt, quench and vibrations of the glass with PET-MAD, 6 runs (100 atoms): 766 to 1,734 s each on 4 vCPUs (AMD EPYC, Intel Xeon).", "r²SCAN relaxation of the glass in our DFT code, 6 runs (100 atoms): 225 to 1,044 s each on 16 vCPUs (AMD EPYC, Intel Xeon).", "levels of the glass in our DFT code, once with HSE06 and twice with dielectric-dependent PBE0, 6 runs (100 atoms): 267 to 774 s each on 16 vCPUs (AMD EPYC, Intel Xeon).", "melt and quench of the film with PET-MAD, 16 runs (126 atoms): 2,004 to 3,536 s each on 4 vCPUs (AMD EPYC).", "relaxation of the sheet on the film with PET-MAD and D3, 16 runs (162 atoms): 391 to 1,200 s each on 4 vCPUs (AMD EPYC).", "r²SCAN+rVV10 relaxation of the stack in our DFT code, 16 runs (162 atoms): 89 to 270 s each on 16 vCPUs (AMD EPYC, Intel Xeon)."]}